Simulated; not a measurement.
{"formula": "CaZnSbF", "space_group": "P4/nmm", "property": "surface energy and band edges", "of": {"face": "(1 0 1)", "termination": "Sb, with ZnF at 0.71 Å beneath it as cut"}, "method": {"name": "r²SCAN on a slab, with HSE06 for the band edges that are marked so", "program": "dft", "known_error": "In our tests on ten faces, ionisation energies were on average 0.4 eV off in HSE06 and 0.8 in r²SCAN, and up to 1.1 and 1.7 too low (MgO), and seven faces' affinities 0.3 and 0.4 eV off on average, and up to 0.9 and 1.2; the surface energy is untested."}, "notes": ["The band edges are the crystal's own, and leave out the face's states in the gap.", "The cut breaks 9.5 Ca–Sb (3.39 Å), 4.8 Ca–F (2.39 Å) and 4.8 Zn–Sb (2.71 Å) bonds per nm², besides 4.8 Zn–Zn (2.94 Å) contacts, for the two new faces together.", "The slab is bare and stoichiometric. A learned potential (PET-OMat) chose its cut and starting positions, from which r²SCAN relaxed it, with its middle held. A reconstruction may have been missed.", "The remaining notes are on the crystal's structure and ground state.", "With spin–orbit coupling a gap in r²SCAN is usually too narrow, so it needn't be nearer the real one than the gap without."], "caution": "The crystal's structure or ground state is in some doubt; see the notes after the results.", "structure": {"origin_choice": 2, "cell": {"a": 4.162, "c": 9.204}, "sites": [["Ca", "2c", 0.25, 0.25, 0.3717], ["Zn", "2a", 0.75, 0.25, 0], ["Sb", "2c", 0.25, 0.25, 0.812], ["F", "2b", 0.75, 0.25, 0.5]], "relaxed_in": "r²SCAN", "starting_structure": "a calculated one from the Alexandria database", "slab": {"atoms": 40, "thickness_A": 19.0, "surface_cell": {"a": 4.16, "b": 10.1, "gamma": 90.0}}}, "values": {"surface_energy_J_per_m2": 0.54, "ionisation_energy_eV": 4.42, "electron_affinity_eV": 3.88, "ionisation_energy_hse06_eV": 4.57, "electron_affinity_hse06_eV": 3.65, "gap_at_face_eV": 0.14, "filled_surface_states_above_valence_top_eV": 0.4, "tensile_surface_stress_averaged_over_directions_N_per_m": 0.3, "outer_atoms_move_out_from_slab_middle_A": {"Sb": 0.25}}, "ground_state": {"method": "r²SCAN", "program": "dft", "energy_above_hull_meV_per_atom": 44, "magnetic_order": "none"}, "notes_on_the_results": {"notes": ["The values leave out spin–orbit coupling, which takes the crystal's gap from 0.54 to 0.37 eV, and can move both band edges.", "Another cut of this face gives 0.51 J/m².", "The remaining notes are on the crystal's structure and ground state.", "Without spin–orbit coupling, a narrow gap in r²SCAN of a compound of Sb, Te, Hg or Tl can be too wide as well as too narrow."]}, "run_times": {"this_property": ["The learned potential PET-OMat, first guess at the structure, which DFT may not use (8 atoms): 8 s on 4 vCPUs (Intel Xeon).", "The learned potential PET-OMat, screening and relaxations of candidate slabs, 3 runs (at most 128 atoms): from 40 s (1 face) to 3.8 min (12 faces) on 16 vCPUs (AMD EPYC), summing to 5.2 min.", "r²SCAN relaxation in a fixed cell, 8 runs (cell with vacuum): from 13 s (24 atoms, 18 k-points, 6 steps) to 47 s (40 atoms, 18 k-points, 6 steps) on 16 vCPUs, summing to 4.4 min.", "r²SCAN single point, 8 runs (cell with vacuum): from 9 s (24 atoms, 21 k-points) to 49 s (40 atoms, 21 k-points) on 16 vCPUs, summing to 3.1 min.", "r²SCAN single point, 7 runs: from 12 s (8 atoms, 189 k-points) to 49 s (32 atoms, 8 k-points, cell with vacuum) on 4 vCPUs (Intel Xeon), summing to 2.9 min.", "r²SCAN single point with band energies, 4 runs (bands at 21 k-points, cell with vacuum): from 61 s (40 atoms, 21 k-points) to 1.7 min (40 atoms, 28 k-points) on 16 vCPUs (Intel Xeon), summing to 4.8 min.", "r²SCAN single point with band energies, 2 runs (8 atoms, bands at 1 k-point): 6 s (147 k-points) and 7 s (128 k-points) on 4 vCPUs (Intel Xeon).", "HSE06 single point with band energies (8 atoms, 147 k-points, bands at 1 k-point): 29 s on 16 vCPUs (Intel Xeon).", "HSE06 single point, 4 runs (8 k-points, cell with vacuum): from 30 s (24 atoms) to 3.1 min (32 atoms) on 16 vCPUs, summing to 6.2 min.", "Together these used 6.7 vCPU-hours.", "These runs were for 4 cuts of its faces together."]}}